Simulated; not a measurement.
{"formula": "FeF4", "space_group": "P2_12_12_1", "property": "magnetic ground state among collinear orders", "method": {"name": "r²SCAN+U (U = 2.5 eV on Fe)", "program": "dft", "known_error": "On oxides and halides with a U in our tests, it told rightly whether a magnet has a net moment or is an antiferromagnet in 158 of 184, missed measured ordered moments by 0.3 μB on average, and gave an order to 10 of 11 that really have none. Its competing phases and elements may have used any of our builds. Put on one zero, their energies agreed within 0.13 meV per atom in nine of ten, but about one magnetic run in fifty ended in another state."}, "notes": ["The moments are spins alone, and a site's is that within a sphere whose radius is about 0.4 of its atom's shortest bond.", "A label such as F1 counts that element's sites, in the structure's order.", "In our tests on five chlorides and bromides, the gap in r²SCAN with a U was up to 1.5 eV too narrow. We have tested no fluoride, whose gap may be several eV too narrow."], "caution": "Some of these results are doubtful; see the notes after them.", "structure": {"cell": {"a": 5.037, "b": 5.341, "c": 9.136}, "sites": [["Fe", "4a", 0.1577, 0.1281, 0.1305], ["F", "4a", 0.0672, 0.8835, 0.7406], ["F", "4a", 0.049, 0.4129, 0.2239], ["F", "4a", 0.1411, 0.6551, 0.4829], ["F", "4a", 0.2504, 0.1363, 0.5371]], "relaxed_in": "r²SCAN+U (U = 2.5 eV on Fe)", "starting_structure": "a calculated one from the Open Quantum Materials Database"}, "values": {"magnetic_order": "ferromagnetic", "kind_of_order_is_decided_in_this_method": true, "net_moment_μB_per_formula_unit": 4.0, "magnetisation_T": 0.76, "site_moments_μB": {"Fe": 3.21, "F1": 0.08, "F2": 0.07, "F3": 0.08, "F4": 0.08}, "list_of_orders": [{"order": "parallel spins", "energy_meV_per_magnetic_atom": 0}, {"order": "spins opposed in half of the Fe–Fe pairs at 3.70 Å, none at 3.80 Å and half at 4.86 Å", "energy_meV_per_magnetic_atom": 6.6}, {"order": "spins opposed in none of the Fe–Fe pairs at 3.70 Å, half at 3.80 Å and half at 4.86 Å", "energy_meV_per_magnetic_atom": 11.1}, {"order": "spins opposed in all of the Fe–Fe pairs at 3.70 Å, none at 3.80 Å and all at 4.86 Å", "energy_meV_per_magnetic_atom": 11.9}, {"order": "spins opposed in all of the Fe–Fe pairs at 3.70 Å, all at 3.80 Å and none at 4.86 Å", "energy_meV_per_magnetic_atom": 34}]}, "ground_state": {"method": "r²SCAN+U", "program": "dft", "energy_above_hull_meV_per_atom": 39}, "notes_on_the_results": {"notes": ["By their coarse meshes of k-points, the list's energies can be several meV off.", "The crystal's relaxation moved far from the starting structure.", "Another structure of this formula, one built by analogy with a form of RuF₄, in space group P2_1/c, lies 9 meV per atom below the crystal.", "The pairs that F bridges at over 140° are Fe–F–Fe at 3.70 Å (145°) and 3.80 Å (158°).", "This is the lowest state found from 17 collinear starts. The list's distances and energies, per Fe, are from rougher runs with fewer k-points, on the structure relaxed from parallel spins. With the two compared states relaxed and with the full k-points, the best other state lies 4.9 meV per Fe higher. The list leaves out further states, from +15.8 up.", "The electrons with a U may settle in several states, and this is the lowest that a search found in this cell."]}}